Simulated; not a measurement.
{"formula": "C5H9NO4", "space_group": "Ibam", "property": "refractive index and optical absorption", "method": {"name": "r²SCAN+rVV10 by independent particles, moved to HSE06's gap, without excitons, local fields, phonons or spin–orbit coupling", "program": "dft", "known_error": "In our tests on three crystals of molecules or rare-gas atoms the refractive index was 6 to 9% too high, partly because their relaxed cells are denser than the measured ones."}, "notes": ["Local fields, which are strong in a molecule or a molecular ion, would lower the index most along its bonds, and can halve the birefringence, though they hardly changed a carbonate's.", "The onsets rest on HSE06's gap, which is too narrow in such crystals, and leave out excitons, which lower a real edge and so take back much of that error, or reverse it. In our two tests, that gap lay 0.3 and 0.4 eV above the measured edge of absorption.", "Coordinates of k are in the reciprocal axes of the conventional cell.", "The remaining notes are on the crystal's structure and ground state.", "In a crystal of molecules, the gap in r²SCAN+rVV10 was typically 35 to 45% narrower than by G₀W₀ in our tests."], "structure": {"cell": {"a": 10.66, "b": 18.572, "c": 6.723}, "sites": [["C", "8j", 0.1783, 0.1889, 0], ["C", "8j", 0.1898, 0.3222, 0], ["C", "8j", 0.2409, 0.6223, 0], ["C", "8j", 0.2425, 0.8915, 0], ["C", "8j", 0.2476, 0.2584, 0], ["H", "8j", 0.0881, 0.3262, 0], ["H", "8j", 0.1505, 0.7561, 0], ["H", "8j", 0.2559, 0.5175, 0], ["H", "16k", 0.057, 0.4683, 0.1628], ["H", "16k", 0.0549, 0.033, 0.3374], ["H", "16k", 0.1155, 0.1847, 0.1288], ["O", "8j", 0.1265, 0.6217, 0], ["O", "8j", 0.125, 0.8951, 0], ["O", "8j", 0.1871, 0.4478, 0], ["O", "8j", 0.1893, 0.0635, 0], ["N", "4a", 0, 0, 0.25], ["N", "4b", 0.5, 0, 0.25]], "relaxed_in": "r²SCAN+rVV10", "starting_structure": "a measured one from the Crystallography Open Database"}, "values": {"refractive_index_at_long_wavelengths": 1.61, "electronic_permittivity": 2.61, "refractive_index_at_589_nm": 1.64, "refractive_index_at_589_nm_by_polarisation": {"along a": 1.67, "along b": 1.76, "along c": 1.47}, "birefringence_at_long_wavelengths": 0.262, "birefringence_at_589_nm": 0.294, "abbe_number": 35, "onset_of_direct_absorption_at_1_per_μm_eV": 5.18, "onset_above_band_gap_eV": 0.0, "onset_of_direct_absorption_at_10_per_μm_eV": 5.21, "direct_absorption_at_589_nm_per_μm": 0, "efficiency_of_an_ideal_solar_cell_0.5_μm_thick_by_direct_absorption_percent": 0.0}, "ground_state": {"method": "r²SCAN+rVV10", "program": "dft", "energy_above_hull_meV_per_atom": 127, "magnetic_order": "none"}, "notes_on_the_results": {"notes": ["Every transition is moved up by 0.95 eV, which makes the least direct gap 5.18 eV, as in HSE06. That is also its band gap.", "The transition across r²SCAN+rVV10's least direct gap, at the zone-boundary point k = (0, 1, 0), is allowed: its Kane energy 2|p|²/m is 1.64 eV, as a mean over polarisations (0.00 along a, 4.9 along b and 0.00 along c). That is summed over the 2 transitions within about 0.03 eV of the lowest.", "Some polarisation reaches 1 per μm at 5.18 eV, and at 5.40 eV all of them do, a spread of 0.21 eV. By axis, it is first reached at 5.40 eV along a, 5.18 eV along b and 5.24 eV along c.", "Up to 12 eV, the mean ε₂, smoothed by 0.1 eV, has 5 peaks, of which the lowest in energy and the most prominent are 2.9 at 5.4 eV, 1.5 at 6.2 eV, 2.2 at 8.3 eV and 1.8 at 10.3 eV.", "The remaining notes are on the crystal's structure and ground state.", "Its volume ends 7% smaller and its cell's c ends 8% shorter than in the measured structure from which it began. The calculation leaves out thermal and zero-point expansion."]}, "run_times": {"this_property": ["HSE06 single point with band energies (76 atoms, 9 k-points, bands at 7 k-points): 23 s on 16 vCPUs (AMD EPYC).", "r²SCAN+rVV10 single point with independent-particle optics (76 atoms, 24 k-points, 12-point k-mesh for the optics, 286 bands, k·p interpolation between the k-points): 52 s on 16 vCPUs (Intel Xeon).", "r²SCAN+rVV10 single point with independent-particle optics (76 atoms, 24 k-points, 1 k-point for the optics, 110 empty bands): 47 s on 16 vCPUs (Intel Xeon).", "Together these used 33 vCPU-minutes."]}}